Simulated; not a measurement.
{"formula": "La2Rh3GeSi4", "space_group": "P-4m2", "property": "orbital make-up of the electronic states", "method": {"name": "r²SCAN, with Löwdin's projections of the states", "program": "our DFT code", "known_error": "In our tests on 61 crystals, our DFT code and VASP agreed within 0.05 eV on a centre and 1 point on a share nine times in ten, but another choice of orbitals often changes a share by 10 to 60% of itself, and typically moves a centre by 0.1 eV, or by 0.3 for an early metal's d and 0.7 for a metal's p."}, "notes": ["Our DFT code projects the states on free atoms' orbitals, made orthogonal by Löwdin's method, and our own script averages over energy, so counts and shares are approximate.", "A shell's centre is the mean energy of the middle 80% of its filled states, over all its element's atoms, and its marks are the means around their 10% and 90% points. Its count includes its share of the bonds, so a formally empty shell has one too.", "Energies are from the Fermi level, and states are counted down to −12 eV, or −17 for La 5d, Ge 4s, Ge 4p and Si 3p. A shell may have gaps between its marks, so its centre is a mean and needn't be a level. Weight in a distant band can pull a mark far out, and the centre too.", "Densities of states are of both spins, and are converged to about 5%, except beside narrow peaks and in dips. Those at the Fermi level are averaged over about 0.1 eV, so beside a steep edge they take in its tail.", "The rest of the states lies in shells that aren't named, such as most elements' outer s, or in no orbital, as between the atoms. Most metals' empty p shells aren't projected on, so their neighbours' counts and shares take in part of that weight.", "The d shell of La is wide enough to take in part of the neighbours' states, so its weight in the filled states and at the Fermi level can be too high.", "The f shell of La is empty in the free atom, so its count is mixed in from other states, and its weight in the filled states and at the Fermi level depends much on the projection."], "structure": {"cell": {"a": 4.266, "c": 9.867}, "sites": [["La", "2g", 0, 0.5, 0.2553], ["Rh", "1a", 0, 0, 0], ["Rh", "2g", 0, 0.5, 0.6193], ["Ge", "1b", 0.5, 0.5, 0], ["Si", "1c", 0.5, 0.5, 0.5], ["Si", "1d", 0, 0, 0.5], ["Si", "2g", 0, 0.5, 0.8611]], "relaxed_in": "r²SCAN", "starting_structure": "a calculated one from the Alexandria database"}, "values": {"filled_shells": {"La 5d": {"electrons_per_atom": 2.2, "centre_eV": -2.75, "lower_mark_eV": -8.2, "upper_mark_eV": -0.3}, "La 4f": {"electrons_per_atom": 0.2, "centre_eV": -1.93, "lower_mark_eV": -5.5, "upper_mark_eV": -0.3}, "Rh 4d": {"electrons_per_atom": 8.4, "centre_eV": -2.81, "lower_mark_eV": -5.0, "upper_mark_eV": -1.1}, "Ge 4s": {"electrons_per_atom": 1.3, "centre_eV": -9.0, "lower_mark_eV": -11.5, "upper_mark_eV": -1.9}, "Ge 4p": {"electrons_per_atom": 2.7, "centre_eV": -4.45, "lower_mark_eV": -9.1, "upper_mark_eV": -1.1}, "Si 3p": {"electrons_per_atom": 2.7, "centre_eV": -3.51, "lower_mark_eV": -7.6, "upper_mark_eV": -0.6}}, "states_at_the_fermi_level_per_eV_per_atom": 0.45, "mean_states_per_eV_per_atom_in_ranges_from_the_fermi_level": {"−1.5 to 0 eV": 0.65, "−0.3 to 0 eV": 0.52, "0 to 0.3 eV": 0.44, "0 to 1.5 eV": 0.31}, "shares_at_the_fermi_level_percent": {"Si 3p": 28, "La 5d": 27, "Rh 4d": 24, "Ge 4p": 4, "La 4f": 3, "Ge 4s": 2, "the rest": 12}, "states_at_the_fermi_level_per_eV_per_atom_of_its_element": {"La 5d": 0.61, "La 4f": 0.068, "Rh 4d": 0.36, "Ge 4s": 0.093, "Ge 4p": 0.19, "Si 3p": 0.32}}, "ground_state": {"method": "r²SCAN", "program": "our DFT code", "energy_above_hull_meV_per_atom": 87, "magnetic_order": "none"}, "notes_on_the_results": {"notes": ["Within 1.5 eV of the Fermi level the density of states, per eV and atom and averaged over about 0.1 eV, is highest (0.75) at −1.05 eV. It stays above half of that from −2.83 to +0.38 eV, which reaches beyond those 1.5 eV. Within 1.5 eV of the Fermi level it is lowest (0.17) at +1.40 eV."]}, "run_times": {"this_property": ["Our DFT code, r²SCAN single point with density of states (10 atoms, 256 k-points, 1,792-point k-mesh for the density of states): 33 s on 16 vCPUs (AMD EPYC)."]}}